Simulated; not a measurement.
{"formula": "Ba2AuZn", "space_group": "Amm2", "property": "orbital make-up of the electronic states", "method": {"name": "r²SCAN, with Löwdin's projections of the states", "program": "our DFT code", "known_error": "In our tests on 61 crystals, our DFT code and VASP agreed within 0.05 eV on a centre and 1 point on a share nine times in ten, but another choice of orbitals often changes a share by 10 to 60% of itself, and typically moves a centre by 0.1 eV, or by 0.3 for an early metal's d and 0.7 for a metal's p."}, "notes": ["Our DFT code projects the states on free atoms' orbitals, made orthogonal by Löwdin's method, and our own script averages over energy, so counts and shares are approximate.", "A shell's centre is the mean energy of the middle 80% of its filled states, over all its element's atoms, and its marks are the means around their 10% and 90% points. Its count includes its share of the bonds, so a formally empty shell has one too.", "In our tests against measurement (in arXiv:1505.05245 and arXiv:2007.11150), r²SCAN put the d states of Zn and Cd 1.6 to 3.2 eV too high.", "Energies are from the Fermi level, and states are counted down to −12 eV, or −17 for Ba 5p and Zn 3d. A shell may have gaps between its marks, so its centre is a mean and needn't be a level. Weight in a distant band can pull a mark far out, and the centre too.", "Densities of states are of both spins, and are converged to about 5%, except beside narrow peaks and in dips. Those at the Fermi level are averaged over about 0.1 eV, so beside a steep edge they take in its tail.", "The rest of the states lies in shells that aren't named, such as most elements' outer s, or in no orbital, as between the atoms. Most metals' empty p shells aren't projected on, so their neighbours' counts and shares take in part of that weight.", "The empty d shell of Ba is projected on for the shares, and not for the counts.", "The d shell of Ba is wide enough to take in part of the neighbours' states, so its weight at the Fermi level can be too high.", "These states are calculated without spin–orbit coupling, which would split Au 5d and Ba 5p."], "caution": "The crystal's structure or ground state is in some doubt; see the notes after the results.", "values": {"filled_shells": {"Ba 5p": {"electrons_per_atom": 6.0, "centre_eV": -14.38, "lower_mark_eV": -14.6, "upper_mark_eV": -14.2}, "Au 5d": {"electrons_per_atom": 9.8, "centre_eV": -4.64, "lower_mark_eV": -5.0, "upper_mark_eV": -4.4}, "Zn 3d": {"electrons_per_atom": 10.0, "centre_eV": -7.45, "lower_mark_eV": -7.5, "upper_mark_eV": -7.4}}, "states_at_the_fermi_level_per_eV_per_atom": 0.82, "mean_states_per_eV_per_atom_in_ranges_from_the_fermi_level": {"−1.5 to 0 eV": 0.49, "−0.3 to 0 eV": 0.79, "0 to 0.3 eV": 0.75, "0 to 1.5 eV": 1.15}, "shares_at_the_fermi_level_percent": {"Ba 5d": 67, "Au 5d": 1, "the rest": 32}, "states_at_the_fermi_level_per_eV_per_atom_of_its_element": {"Ba 5d": 1.09, "Au 5d": 0.042, "Zn 3d": 0.006}}, "structure": {"cell": {"a": 4.761, "b": 4.761, "c": 12.207}, "sites": [["Ba", "2a", 0, 0, 0], ["Ba", "2b", 0.5, 0, 0.2821], ["Au", "2a", 0, 0, 0.6974], ["Zn", "2b", 0.5, 0, 0.5847]], "relaxed_in": "r²SCAN", "starting_structure": "a calculated one from the Alexandria database"}, "ground_state": {"method": "r²SCAN", "program": "our DFT code", "energy_above_hull_meV_per_atom": 18, "magnetic_order": "none"}, "notes_on_the_results": {"notes": ["Within 1.5 eV of the Fermi level the density of states, per eV and atom and averaged over about 0.1 eV, is highest (1.63) at +1.00 eV. It stays above half of that from +0.28 to +1.38 eV. Within 1.5 eV of the Fermi level it is lowest (0.11) at the lower end of that range.", "The remaining notes are on the crystal's structure and ground state.", "Another structure of this formula, one from Alexandria in space group R3m, lies 12 meV per atom below the crystal."]}, "run_times": {"this_property": ["Our DFT code, r²SCAN single point with density of states, 2 runs (4 atoms, 8×8×8 k-mesh, 3,150-point k-mesh for the density of states): 23 to 30 s each on 16 vCPUs (AMD EPYC).", "Of these, the runs added for the analysis of the shells (methods run: r²SCAN) used 8.0 vCPU-minutes.", "Of these, the runs added for the analysis of the Fermi level (methods run: r²SCAN) used 6.1 vCPU-minutes.", "A calculation may also rest on runs that weren't added for it."]}}